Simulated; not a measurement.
{"formula": "Sc8CS4", "space_group": "R-3m", "property": "relaxed structure and formation energy", "method": {"name": "r²SCAN", "program": "dft", "known_error": "On compounds other than oxides and halides in our tests, it missed measured formation enthalpies by 0.06 eV per atom and volumes by 1.6% on average. Its competing phases and elements may have used any of our builds. Put on one zero, their energies agreed within 0.13 meV per atom in nine of ten, but about one magnetic run in fifty ended in another state."}, "notes": ["A learned potential took the relaxation's first steps, and DFT finished it. No distortion of lower symmetry was looked for, except any that an order of spins or orbitals brings, so the crystal may be unstable against one.", "The hull is built from a list of measured and predicted phases of these elements, in the same method. Most of those were relaxed by a learned potential and then loosely by DFT, which in a few left the potential's cell as it was.", "In our tests the cohesive energies of 22 transition metals missed by 0.4 eV per atom on average, and a compound carries its elements' errors in proportion.", "The states at the Fermi level are averaged over about 0.1 eV.", "A label such as Sc1 counts that element's sites, in the structure's order.", "The formation energy is relative to hcp Sc (ferromagnetic in r²SCAN, unlike the real metal; the moments lower that metal by about 40 meV per Sc atom), graphite and orthorhombic S₈.", "Our list of phases has no other structure of this formula, so none was compared."], "values": {"formation_energy_eV_per_atom": -1.446, "energy_above_hull_meV_per_atom": 34, "cohesive_energy_eV_per_atom": 5.42, "band_gap_eV": 0.0, "states_at_fermi_level_per_eV_per_atom": 0.43, "unenhanced_sommerfeld_coefficient_mJ_per_K2_per_mol_of_atoms": 1.01, "density_g_per_cm3": 3.36, "volume_Å3_per_atom": 19.03, "magnetic_order": "none", "dimensions_of_bonding": 3, "is_polar": false, "nearest_neighbours_Å": {"Sc–C": 2.3, "Sc–S": 2.51}, "neighbours": {"Sc1": "3 S at 2.51 Å and 12 Sc (3 at 3.43, 6 at 3.53 and 3 at 3.62 Å)", "Sc2": "1 C at 2.30 Å, 3 S (2 at 2.54 and 1 at 2.68 Å) and 8 Sc at 3.19 to 3.62 Å", "C": "6 Sc at 2.30 Å", "S1": "6 Sc at 2.68 Å", "S2": "6 Sc (2 at 2.51 and 4 at 2.54 Å)"}, "lowest_mixture_of_other_formulas": [{"formula": "Sc6CS5", "space_group": "C2/m", "share_of_atoms": 0.615, "formation_energy_eV_per_atom": -1.96, "structure_is_from": "Alexandria"}, {"formula": "Sc", "share_of_atoms": 0.231}, {"formula": "Sc3CS2", "space_group": "C2/m", "share_of_atoms": 0.154, "formation_energy_eV_per_atom": -1.777, "structure_is_by_analogy": true}], "energy_above_that_mixture_meV_per_atom": 34}, "structure": {"cell": {"a": 7.058, "c": 17.206}, "sites": [["Sc", "6c", 0, 0, 0.2523], ["Sc", "18h", 0.1569, 0.8431, 0.0741], ["C", "3a", 0, 0, 0], ["S", "3b", 0, 0, 0.5], ["S", "9d", 0.5, 0, 0.5]], "relaxed_in": "r²SCAN", "before_relaxation": {"source": "a calculated one from the Alexandria database", "space_group": "R-3m", "cell": {"a": 7.074, "c": 17.208}, "sites": [["Sc", "6c", 0, 0, 0.2527], ["Sc", "18h", 0.1571, 0.8429, 0.0744], ["C", "3a", 0, 0, 0], ["S", "3b", 0, 0, 0.5], ["S", "9d", 0.5, 0, 0.5]]}}, "notes_on_the_results": {"notes": ["Through its 3 S, Sc1 shares edges with 3 Sc, and corners with 9 Sc (Sc–S–Sc 89 to 180°). Through its 1 C and 3 S, Sc2 shares edges with 5 Sc, and corners with 10 Sc (Sc–C/S–Sc 88 to 180°).", "The relaxed crystal is itself among the listed phases, one from Alexandria.", "No lower state came from starting with parallel or opposed spins."]}, "run_times": {"relaxation_and_ground_state": ["The learned potential PET-MAD, first guess at the structure, which DFT may not use (13 atoms): 14 s on 4 vCPUs (AMD EPYC).", "r²SCAN single point, 8 runs (13 atoms): from 8 s (5×5×5 k-mesh, light settings) to 24 s (5×5×5 k-mesh, spin-polarised, light settings) on 4 vCPUs (AMD EPYC), summing to 2.1 min.", "r²SCAN single point, 3 runs (26 atoms, 64 k-points, spin-polarised, light settings): 12 to 36 s each on 16 vCPUs (AMD EPYC), summing to 65 s.", "r²SCAN relaxation (13 atoms, 196 k-points, 5 steps): 9 s on 16 vCPUs (AMD EPYC).", "r²SCAN single point with band energies (13 atoms, 6×6×6 k-mesh, bands at 111 k-points): 12 s on 16 vCPUs (AMD EPYC).", "Together these used 32 vCPU-minutes."]}}